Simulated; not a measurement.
{"formula": "SrLaAg2", "space_group": "Amm2", "property": "relaxed structure and formation energy", "method": {"name": "r²SCAN", "program": "dft", "known_error": "On alloys and other crystals with few anions or none in our tests, it missed measured formation enthalpies by 0.05 eV per atom and volumes by 1.5% on average. Its competing phases and elements may have used any of our builds. Put on one zero, their energies agreed within 0.13 meV per atom in nine of ten, but about one magnetic run in fifty ended in another state."}, "notes": ["A learned potential took the relaxation's first steps, and DFT finished it. No distortion of lower symmetry was looked for, except any that an order of spins or orbitals brings, so the crystal may be unstable against one.", "The hull is built from a list of measured and predicted phases of these elements, in the same method. Most of those were relaxed by a learned potential and then loosely by DFT, which in a few left the potential's cell as it was.", "In our tests the cohesive energies of 22 transition metals missed by 0.4 eV per atom on average, and a compound carries its elements' errors in proportion.", "The states at the Fermi level are averaged over about 0.1 eV.", "A label such as Ag1 counts that element's sites, in the structure's order.", "The formation energy is relative to fcc Sr (ferromagnetic in r²SCAN, unlike the real metal; the moments lower that metal by about 8 meV per Sr atom), double hcp La and fcc Ag."], "values": {"formation_energy_eV_per_atom": -0.246, "energy_above_hull_meV_per_atom": 33, "cohesive_energy_eV_per_atom": 3.11, "band_gap_eV": 0.0, "states_at_fermi_level_per_eV_per_atom": 0.75, "unenhanced_sommerfeld_coefficient_mJ_per_K2_per_mol_of_atoms": 1.76, "density_g_per_cm3": 6.15, "volume_Å3_per_atom": 29.87, "magnetic_order": "none", "dimensions_of_bonding": 3, "is_polar": true, "nearest_neighbours_Å": {"Ag–Ag": 3.02, "La–Ag": 3.19, "Sr–Ag": 3.27}, "neighbours": {"Sr": "7 Ag (3 at 3.27 and 4 at 3.33 Å)", "La": "7 Ag (2 at 3.19, 4 at 3.30 and 1 at 3.38 Å)", "Ag1": "2 Ag at 3.02 Å, 3 Sr at 3.27 Å and 4 La at 3.30 Å", "Ag2": "2 Ag at 3.02 Å, 3 La (2 at 3.19 and 1 at 3.38 Å) and 4 Sr at 3.33 Å"}, "lowest_mixture_of_other_formulas": [{"formula": "LaAg", "space_group": "Pnma", "share_of_atoms": 0.5, "formation_energy_eV_per_atom": -0.268, "structure_is_by_analogy": true}, {"formula": "SrAg", "space_group": "Pnma", "share_of_atoms": 0.5, "formation_energy_eV_per_atom": -0.29, "structure_is_from": "the Materials Project"}], "energy_above_that_mixture_meV_per_atom": 33}, "structure": {"cell": {"a": 4.95, "b": 4.166, "c": 11.589}, "sites": [["Sr", "2a", 0, 0, 0], ["La", "2b", 0.5, 0, 0.2757], ["Ag", "2a", 0, 0, 0.7176], ["Ag", "2b", 0.5, 0, 0.5677]], "relaxed_in": "r²SCAN", "before_relaxation": {"source": "a calculated one from the Alexandria database", "space_group": "Amm2", "cell": {"a": 5.01, "b": 4.126, "c": 11.716}, "sites": [["Sr", "2a", 0, 0, 0], ["La", "2b", 0.5, 0, 0.2767], ["Ag", "2a", 0, 0, 0.7199], ["Ag", "2b", 0.5, 0, 0.5668]]}}, "notes_on_the_results": {"notes": ["Another structure of this formula, one from Alexandria in space group P4/mmm, lies 12 meV per atom below the crystal. That structure has a formation energy of −0.258 eV per atom and 28.8 Å³ per atom, and is listed with 4 atoms in its primitive cell. On its own mesh of k-points, that structure's gap is zero in r²SCAN.", "No lower state came from starting with parallel or opposed spins."]}, "run_times": {"relaxation_and_ground_state": ["The learned potential PET-MAD, first guess at the structure, which DFT may not use (4 atoms): 10 s on 4 vCPUs (AMD EPYC).", "r²SCAN single point, 10 runs: from 10 s (4 atoms, 288 k-points, light settings) to 86 s (8 atoms, 144 k-points, spin-polarised, light settings) on 4 vCPUs (Intel Xeon), summing to 6.1 min.", "r²SCAN relaxation (4 atoms, 320 k-points, 5 steps): 19 s on 4 vCPUs (Intel Xeon).", "r²SCAN relaxation (4 atoms, 1,920 k-points, 5 steps): 30 s on 16 vCPUs (Intel Xeon).", "r²SCAN single point with band energies (4 atoms, 420 k-points, bands at 301 k-points): 37 s on 4 vCPUs (Intel Xeon).", "Together these used 37 vCPU-minutes."]}}